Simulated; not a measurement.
{"formula": "RbK2YCl6", "space_group": "R3", "property": "spin–orbit splittings at the band edges", "method": {"name": "r²SCAN with spin–orbit coupling", "program": "dft", "known_error": "In our tests on 11 semiconductors with no atom heavier than tellurium, r²SCAN's split-off energies were typically 5% under the measured ones (in Carrier and Wei, arXiv:cond-mat/0403409), while its gaps are usually too narrow, and its spin splittings have had only one test against measurement (Sakano et al., arXiv:1205.3005)."}, "notes": ["The bands, and so the gap, were made self-consistent with spin–orbit coupling, with no atom moved.", "Coordinates of k are in the reciprocal axes of the conventional cell.", "The remaining notes are on the crystal's structure and ground state.", "The gap of a halide in r²SCAN+rVV10 is typically 25 to 35% too narrow, by our tests."], "structure": {"cell": {"a": 7.676, "c": 19.525}, "sites": [["Rb", "3a", 0, 0, 0], ["K", "3a", 0, 0, 0.2077], ["K", "3a", 0, 0, 0.7209], ["Y", "3a", 0, 0, 0.5113], ["Cl", "9b", 0.0024, 0.7317, 0.5961], ["Cl", "9b", 0.0616, 0.3567, 0.1067]], "relaxed_in": "r²SCAN+rVV10", "starting_structure": "a calculated one from the Alexandria database"}, "values": {"r²SCAN_gap_without_the_coupling_eV": 6.04, "r²SCAN_gap_with_the_coupling_eV": 6.01, "valence_top_at": "near k = (0.33, 0.33, 0.5)", "conduction_bottom_at": "near k = (0.33, −0.08, 0.17)", "valence_spin_splitting_meV": 19, "conduction_spin_splitting_meV": 26}, "ground_state": {"method": "r²SCAN+rVV10", "program": "dft", "energy_above_hull_meV_per_atom": 45, "magnetic_order": "none"}, "notes_on_the_results": {"notes": ["Without the coupling, the valence edge at the zone-boundary point k = (0.5, 0, 0.5) has three levels within 64 meV. With it, the second pair of levels there lies 41 meV lower than the first, and the third 88 meV lower. The closest fit to one threefold level has a split-off energy of 51 meV. That doesn't count as a value, since without the coupling another level lies only 120 meV beyond them, and may be among those pairs.", "Without the coupling, the conduction edge isn't a threefold level that lies clear of the other bands, so it gets no split-off energy.", "Spins at the valence edge: the band's two branches lie 19 meV apart. The edge is a valley away from the k-points at which time reversal makes them meet, so it has no linear coefficient. Of such points the band comes nearest to the edge at the zone-boundary point k = (0.5, 0, 0.5), 6.5 meV lower, near which its branches part by 2αk, with α of 0.08 eV Å roughly along [0 3 −1], under 0.05 roughly along [0 2 1], and next to nothing at right angles to both.", "Spins at the conduction edge: the band's two branches lie 26 meV apart. The edge is a valley away from the k-points at which time reversal makes them meet, so it has no linear coefficient. Of such points the band comes nearest to the edge at Γ, 6.0 meV higher, near which its branches part by 2αk, with α of 0.06 eV Å across [0 0 1] and next to nothing along it."]}, "run_times": {"this_property": ["r²SCAN single point, 2 runs (10 atoms): 7 s (3×3×3 k-mesh) and 16 s (5×5×5 k-mesh) on 4 vCPUs (Intel Xeon).", "r²SCAN single point with band energies (10 atoms, 3×3×3 k-mesh, bands at 51 k-points): 18 s on 4 vCPUs (Intel Xeon).", "r²SCAN single point with band energies (10 atoms, 3×3×3 k-mesh, bands at 71 k-points): 16 s on 16 vCPUs (Intel Xeon).", "r²SCAN+SOC single point with band energies (10 atoms, 3×3×3 k-mesh, with a search for the band edges over many further k-points): 29 s on 16 vCPUs (Intel Xeon).", "Together these used 15 vCPU-minutes."]}}